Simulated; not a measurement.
{"material": "amorphous Lu₀.₆Si₀.₄O₁.₇ on GaN", "family": "amorphous insulators on GaN and silicon carbide", "design": {"channel": "GaN", "host": "Lu", "guest": "Si", "share": 0.4, "nitrogen": 0}, "what": "one periodic stack of amorphous Lu₀.₆Si₀.₄O₁.₇ and GaN(0001), with two interfaces", "formula": "Ga120Lu24H18N120O77Si16", "method": "Quenched from the melt with the learned potential PET-MAD, and partly relaxed in r²SCAN with the channel's inner planes held. The barriers use this stack's line-up, HSE06 edges for the channel, and dielectric-dependent PBE0 edges for the vibrating glass. The channel is two mirrored halves, whose backs are capped with hydrogen and face each other across a gap.", "check_against_measurements": {"summary": "Barriers for holes were compared with 18 photoemission values from three groups, mostly of simple oxides on GaN. A change of insulator within one group's values was 0.63 eV off, against 1.03 eV for predicting no change, but among the metal oxides alone it was hardly better than predicting no change. Barriers for electrons failed the same check (1.6 eV off, no better than no change), and oxynitrides, the interface's own dipole and the other properties are unchecked.", "properties": {"barrier for holes": {"bar": "missed, with an error in a change of 0.63 eV, where 0.5 was allowed and predicting no change gives 1.03", "least_change_taken_as_resolved": "0.65 eV"}}, "failed": {"barrier for electrons": "an error in a change of 1.63 eV, against a bar of 0.50 and 1.60 for predicting no change"}}, "known_limit": "Against 12 measured cases on GaN and SiC, ten of this method's conduction edges were within about 0.8 eV, as often high as low. MgO's was about 3 eV too low, and that of an oxide of Al and Ti 1.5 eV too high. So a change in the barrier for electrons between insulators was no better than predicting none.", "caveats": ["By our own rule, a cell is partly crystallised if its cations' strongest Bragg peak is over half a perfect crystal's. Glassy ones have 0.15 to 0.4 of it, and some lie between.", "The hybrid's gaps of these glasses can miss those of real films by about 2 eV either way. Silica's is 9.9 eV against a measured 8.9 (Afanas'ev and Stesmans, 2000), and MgO's barriers on GaN are 2.3 eV for holes and 0.1 for electrons, against a measured 1.2 and 2.8 (Supardan and colleagues, 2019)."], "quench_ps": 13.8, "partly_crystallised": false, "strongest_bragg_peak_of_the_cations": 0.217, "barriers_ev": {"electrons": 1.685, "holes": 1.955}, "r2scan_gap_at_one_k_point_ev": 2.405, "largest_force_left_ev_angstrom": 0.209, "structure_from_learned_potential": {"lattice_angstrom": [[9.567, 5.524, 0.0], [-9.567, 5.524, 0.0], [0.0, 0.0, 45.164]], "sites_fractional": [["Ga", 0.0063, 0.5018, 0.6216], ["Ga", 0.1621, 0.8361, 0.6215], ["Ga", 0.004, 0.0029, 0.62], ["Ga", 0.1687, 0.3325, 0.6224], ["Ga", 0.342, 0.6672, 0.6194], ["Ga", 0.3361, 0.1661, 0.6204], ["Ga", 0.5014, 0.5017, 0.6213], ["Ga", 0.6759, 0.8359, 0.6193], ["Ga", 0.4938, 0.9929, 0.6246], ["Ga", 0.6718, 0.3299, 0.6234], ["Ga", 0.8286, 0.6615, 0.6175], ["Ga", 0.8357, 0.1691, 0.6217], ["N", 0.1717, 0.6712, 0.6081], ["N", 0.3313, 0.9982, 0.6072], ["N", 0.1703, 0.1674, 0.6066], ["N", 0.3327, 0.4962, 0.6067], ["N", 0.5068, 0.8368, 0.607], ["N", 0.5053, 0.3335, 0.6086], ["N", 0.6639, 0.6653, 0.6048], ["N", 0.8404, 0.0063, 0.6065], ["N", 0.6633, 0.1606, 0.6088], ["N", 0.8365, 0.4947, 0.6069], ["N", 0.9969, 0.834, 0.6064], ["N", 0.0039, 0.3345, 0.6075], ["Ga", 0.1671, 0.6673, 0.5641], ["Ga", 0.3335, 0.9996, 0.564], ["Ga", 0.1673, 0.1672, 0.5635], ["Ga", 0.333, 0.4989, 0.5636], ["Ga", 0.5012, 0.8348, 0.5639], ["Ga", 0.5015, 0.3337, 0.5644], ["Ga", 0.6655, 0.6663, 0.5626], ["Ga", 0.8344, 0.0013, 0.5634], ["Ga", 0.6656, 0.1654, 0.5648], ["Ga", 0.8335, 0.498, 0.5637], ["Ga", 0.0001, 0.834, 0.5632], ["Ga", 0.0007, 0.3334, 0.5641], ["N", 0.0, 0.5, 0.5496], ["N", 0.1667, 0.8333, 0.5496], ["N", 0.0, 0.0, 0.5496], ["N", 0.1667, 0.3333, 0.5496], ["N", 0.3333, 0.6667, 0.5496], ["N", 0.3333, 0.1667, 0.5496], ["N", 0.5, 0.5, 0.5496], ["N", 0.6667, 0.8333, 0.5496], ["N", 0.5, 0.0, 0.5496], ["N", 0.6667, 0.3333, 0.5496], ["N", 0.8333, 0.6667, 0.5496], ["N", 0.8333, 0.1667, 0.5496], ["Ga", 0.0, 0.5, 0.5062], ["Ga", 0.1667, 0.8333, 0.5062], ["Ga", 0.0, 0.0, 0.5062], ["Ga", 0.1667, 0.3333, 0.5062], ["Ga", 0.3333, 0.6667, 0.5062], ["Ga", 0.3333, 0.1667, 0.5062], ["Ga", 0.5, 0.5, 0.5062], ["Ga", 0.6667, 0.8333, 0.5062], ["Ga", 0.5, 0.0, 0.5062], ["Ga", 0.6667, 0.3333, 0.5062], ["Ga", 0.8333, 0.6667, 0.5062], ["Ga", 0.8333, 0.1667, 0.5062], ["N", 0.1667, 0.6667, 0.4921], ["N", 0.3333, 1.0, 0.4921], ["N", 0.1667, 0.1667, 0.4921], ["N", 0.3333, 0.5, 0.4921], ["N", 0.5, 0.8333, 0.4921], ["N", 0.5, 0.3333, 0.4921], ["N", 0.6667, 0.6667, 0.4921], ["N", 0.8333, 1.0, 0.4921], ["N", 0.6667, 0.1667, 0.4921], ["N", 0.8333, 0.5, 0.4921], ["N", 0.0, 0.8333, 0.4921], ["N", 1.0, 0.3333, 0.4921], ["Ga", 0.1667, 0.6667, 0.4487], ["Ga", 0.3333, 1.0, 0.4487], ["Ga", 0.1667, 0.1667, 0.4487], ["Ga", 0.3333, 0.5, 0.4487], ["Ga", 0.5, 0.8333, 0.4487], ["Ga", 0.5, 0.3333, 0.4487], ["Ga", 0.6667, 0.6667, 0.4487], ["Ga", 0.8333, 1.0, 0.4487], ["Ga", 0.6667, 0.1667, 0.4487], ["Ga", 0.8333, 0.5, 0.4487], ["Ga", 0.0, 0.8333, 0.4487], ["Ga", 1.0, 0.3333, 0.4487], ["N", 0.0, 0.5, 0.4345], ["N", 0.1667, 0.8333, 0.4345], ["N", 0.0, 0.0, 0.4345], ["N", 0.1667, 0.3333, 0.4345], ["N", 0.3333, 0.6667, 0.4345], ["N", 0.3333, 0.1667, 0.4345], ["N", 0.5, 0.5, 0.4345], ["N", 0.6667, 0.8333, 0.4345], ["N", 0.5, 0.0, 0.4345], ["N", 0.6667, 0.3333, 0.4345], ["N", 0.8333, 0.6667, 0.4345], ["N", 0.8333, 0.1667, 0.4345], ["Ga", 0.0, 0.5, 0.3912], ["Ga", 0.1667, 0.8333, 0.3912], ["Ga", 0.0, 0.0, 0.3912], ["Ga", 0.1667, 0.3333, 0.3912], ["Ga", 0.3333, 0.6667, 0.3912], ["Ga", 0.3333, 0.1667, 0.3912], ["Ga", 0.5, 0.5, 0.3912], ["Ga", 0.6667, 0.8333, 0.3912], ["Ga", 0.5, 0.0, 0.3912], ["Ga", 0.6667, 0.3333, 0.3912], ["Ga", 0.8333, 0.6667, 0.3912], ["Ga", 0.8333, 0.1667, 0.3912], ["N", 0.1667, 0.6667, 0.377], ["N", 0.3333, 1.0, 0.377], ["N", 0.1667, 0.1667, 0.377], ["N", 0.3333, 0.5, 0.377], ["N", 0.5, 0.8333, 0.377], ["N", 0.5, 0.3333, 0.377], ["N", 0.6667, 0.6667, 0.377], ["N", 0.8333, 1.0, 0.377], ["N", 0.6667, 0.1667, 0.377], ["N", 0.8333, 0.5, 0.377], ["N", 0.0, 0.8333, 0.377], ["N", 1.0, 0.3333, 0.377], ["H", 0.3333, 1.0, 0.3545], ["H", 0.1667, 0.1667, 0.3545], ["H", 0.3333, 0.5, 0.3545], ["H", 0.5, 0.8333, 0.3545], ["H", 0.6667, 0.6667, 0.3545], ["H", 0.6667, 0.1667, 0.3545], ["H", 0.8333, 0.5, 0.3545], ["H", 0.0, 0.8333, 0.3545], ["H", 1.0, 0.3333, 0.3545], ["Ga", 0.9978, 0.498, 0.0005], ["Ga", 0.1633, 0.8273, 0.9996], ["Ga", 0.9989, 0.9974, 0.9997], ["Ga", 0.1682, 0.3305, 0.999], ["Ga", 0.3247, 0.6633, 0.0003], ["Ga", 0.3282, 0.1582, 0.0005], ["Ga", 0.4953, 0.4983, 0.002], ["Ga", 0.6613, 0.8379, 0.9991], ["Ga", 0.4959, 0.0003, 0.001], ["Ga", 0.6653, 0.3375, 0.001], ["Ga", 0.8298, 0.6685, 0.9998], ["Ga", 0.8365, 0.1704, 0.9997], ["N", 0.1617, 0.6625, 0.016], ["N", 0.3285, 0.9939, 0.0152], ["N", 0.1656, 0.1643, 0.0144], ["N", 0.3313, 0.499, 0.0141], ["N", 0.4942, 0.8309, 0.0138], ["N", 0.4958, 0.3313, 0.0139], ["N", 0.6604, 0.6696, 0.0136], ["N", 0.8287, 0.9993, 0.0138], ["N", 0.6668, 0.1704, 0.0136], ["N", 0.8315, 0.5017, 0.0143], ["N", 0.9972, 0.83, 0.014], ["N", 0.0039, 0.3338, 0.0141], ["Ga", 0.1661, 0.6665, 0.058], ["Ga", 0.3322, 0.9985, 0.0578], ["Ga", 0.1664, 0.1664, 0.0573], ["Ga", 0.3324, 0.4998, 0.0575], ["Ga", 0.4993, 0.8327, 0.0573], ["Ga", 0.4993, 0.3325, 0.0577], ["Ga", 0.6663, 0.6679, 0.0574], ["Ga", 0.8329, 0.9999, 0.0571], ["Ga", 0.6672, 0.1673, 0.0572], ["Ga", 0.8339, 0.5008, 0.0575], ["Ga", 0.0002, 0.833, 0.0571], ["Ga", 0.001, 0.3337, 0.0572], ["N", 0.0, 0.5, 0.0717], ["N", 0.1667, 0.8333, 0.0717], ["N", 0.0, 0.0, 0.0717], ["N", 0.1667, 0.3333, 0.0717], ["N", 0.3333, 0.6667, 0.0717], ["N", 0.3333, 0.1667, 0.0717], ["N", 0.5, 0.5, 0.0717], ["N", 0.6667, 0.8333, 0.0717], ["N", 0.5, 0.0, 0.0717], ["N", 0.6667, 0.3333, 0.0717], ["N", 0.8333, 0.6667, 0.0717], ["N", 0.8333, 0.1667, 0.0717], ["Ga", 0.0, 0.5, 0.115], ["Ga", 0.1667, 0.8333, 0.115], ["Ga", 0.0, 0.0, 0.115], ["Ga", 0.1667, 0.3333, 0.115], ["Ga", 0.3333, 0.6667, 0.115], ["Ga", 0.3333, 0.1667, 0.115], ["Ga", 0.5, 0.5, 0.115], ["Ga", 0.6667, 0.8333, 0.115], ["Ga", 0.5, 0.0, 0.115], ["Ga", 0.6667, 0.3333, 0.115], ["Ga", 0.8333, 0.6667, 0.115], ["Ga", 0.8333, 0.1667, 0.115], ["N", 0.1667, 0.6667, 0.1292], ["N", 0.3333, 1.0, 0.1292], ["N", 0.1667, 0.1667, 0.1292], ["N", 0.3333, 0.5, 0.1292], ["N", 0.5, 0.8333, 0.1292], ["N", 0.5, 0.3333, 0.1292], ["N", 0.6667, 0.6667, 0.1292], ["N", 0.8333, 1.0, 0.1292], ["N", 0.6667, 0.1667, 0.1292], ["N", 0.8333, 0.5, 0.1292], ["N", 0.0, 0.8333, 0.1292], ["N", 1.0, 0.3333, 0.1292], ["Ga", 0.1667, 0.6667, 0.1725], ["Ga", 0.3333, 1.0, 0.1725], ["Ga", 0.1667, 0.1667, 0.1725], ["Ga", 0.3333, 0.5, 0.1725], ["Ga", 0.5, 0.8333, 0.1725], ["Ga", 0.5, 0.3333, 0.1725], ["Ga", 0.6667, 0.6667, 0.1725], ["Ga", 0.8333, 1.0, 0.1725], ["Ga", 0.6667, 0.1667, 0.1725], ["Ga", 0.8333, 0.5, 0.1725], ["Ga", 0.0, 0.8333, 0.1725], ["Ga", 1.0, 0.3333, 0.1725], ["N", 0.0, 0.5, 0.1867], ["N", 0.1667, 0.8333, 0.1867], ["N", 0.0, 0.0, 0.1867], ["N", 0.1667, 0.3333, 0.1867], ["N", 0.3333, 0.6667, 0.1867], ["N", 0.3333, 0.1667, 0.1867], ["N", 0.5, 0.5, 0.1867], ["N", 0.6667, 0.8333, 0.1867], ["N", 0.5, 0.0, 0.1867], ["N", 0.6667, 0.3333, 0.1867], ["N", 0.8333, 0.6667, 0.1867], ["N", 0.8333, 0.1667, 0.1867], ["Ga", 0.0, 0.5, 0.23], ["Ga", 0.1667, 0.8333, 0.23], ["Ga", 0.0, 0.0, 0.23], ["Ga", 0.1667, 0.3333, 0.23], ["Ga", 0.3333, 0.6667, 0.23], ["Ga", 0.3333, 0.1667, 0.23], ["Ga", 0.5, 0.5, 0.23], ["Ga", 0.6667, 0.8333, 0.23], ["Ga", 0.5, 0.0, 0.23], ["Ga", 0.6667, 0.3333, 0.23], ["Ga", 0.8333, 0.6667, 0.23], ["Ga", 0.8333, 0.1667, 0.23], ["N", 0.1667, 0.6667, 0.2442], ["N", 0.3333, 1.0, 0.2442], ["N", 0.1667, 0.1667, 0.2442], ["N", 0.3333, 0.5, 0.2442], ["N", 0.5, 0.8333, 0.2442], ["N", 0.5, 0.3333, 0.2442], ["N", 0.6667, 0.6667, 0.2442], ["N", 0.8333, 1.0, 0.2442], ["N", 0.6667, 0.1667, 0.2442], ["N", 0.8333, 0.5, 0.2442], ["N", 0.0, 0.8333, 0.2442], ["N", 1.0, 0.3333, 0.2442], ["H", 0.3333, 1.0, 0.2668], ["H", 0.1667, 0.1667, 0.2668], ["H", 0.3333, 0.5, 0.2668], ["H", 0.5, 0.8333, 0.2668], ["H", 0.6667, 0.6667, 0.2668], ["H", 0.6667, 0.1667, 0.2668], ["H", 0.8333, 0.5, 0.2668], ["H", 0.0, 0.8333, 0.2668], ["H", 1.0, 0.3333, 0.2668], ["O", 0.0894, 0.1562, 0.7739], ["O", 0.9375, 0.7983, 0.8721], ["Lu", 0.2071, 0.6981, 0.6786], ["O", 0.3454, 0.4917, 0.9117], ["Si", 0.1493, 0.6434, 0.9479], ["O", 0.1946, 0.1698, 0.7119], ["O", 0.9546, 0.5596, 0.8415], ["Lu", 0.7984, 0.5645, 0.8686], ["O", 0.9186, 0.4281, 0.7403], ["O", 0.367, 0.503, 0.8202], ["Si", 0.3741, 0.1335, 0.9276], ["O", 0.2417, 0.6631, 0.7239], ["O", 0.4024, 0.2326, 0.8494], ["O", 0.1976, 0.9592, 0.7873], ["Si", 0.613, 0.7323, 0.8454], ["O", 0.2161, 0.631, 0.8515], ["O", 0.658, 0.9287, 0.7616], ["O", 0.7661, 0.5389, 0.758], ["O", 0.8557, 0.1907, 0.9595], ["Lu", 0.6285, 0.3044, 0.7574], ["Lu", 0.7382, 0.7513, 0.7539], ["O", 0.0455, 0.4485, 0.8055], ["O", 0.6738, 0.3784, 0.9587], ["Si", 0.5683, 0.948, 0.9367], ["Lu", 0.9672, 0.2913, 0.7674], ["O", 0.4099, 0.9367, 0.7964], ["Lu", 0.2879, 0.4946, 0.8654], ["O", 0.6531, 0.5347, 0.9098], ["O", 0.507, 0.5165, 0.6616], ["Lu", 0.4304, 0.0965, 0.6957], ["O", 0.7781, 0.3717, 0.8883], ["O", 0.4547, 0.8304, 0.9143], ["O", 0.5455, 0.7709, 0.8163], ["O", 0.6755, 0.3894, 0.8367], ["Lu", 0.2546, 0.8169, 0.7564], ["O", 0.7601, 0.8329, 0.9072], ["O", 0.1451, 0.6445, 0.9121], ["Lu", 0.8707, 0.3525, 0.6887], ["O", 0.4414, 0.9674, 0.6637], ["O", 0.0312, 0.0223, 0.6642], ["Si", 0.1802, 0.1672, 0.6756], ["O", 0.3142, 0.1574, 0.6626], ["O", 0.65, 0.6101, 0.8413], ["O", 0.74, 0.2411, 0.7866], ["Lu", 0.2801, 0.8095, 0.8876], ["O", 0.0316, 0.7272, 0.7451], ["Lu", 0.8333, 0.3243, 0.8309], ["O", 0.2809, 0.0026, 0.9044], ["O", 0.918, 0.9104, 0.7207], ["Si", 0.8569, 0.8803, 0.8781], ["O", 0.1719, 0.2988, 0.6629], ["Si", 0.9042, 0.569, 0.7394], ["Si", 0.4471, 0.6287, 0.796], ["Lu", 0.5753, 0.222, 0.8692], ["O", 0.8692, 0.1161, 0.8013], ["O", 0.7557, 0.88, 0.8513], ["O", 0.1207, 0.8151, 0.6623], ["Si", 0.6604, 0.5082, 0.9446], ["O", 0.6401, 0.8623, 0.9554], ["O", 0.9672, 0.0516, 0.886], ["Lu", 0.2178, 0.0844, 0.8668], ["O", 0.3431, 0.1262, 0.9618], ["O", 0.1646, 0.7298, 0.8042], ["O", 0.6849, 0.323, 0.6655], ["Lu", 0.5468, 0.6854, 0.9186], ["O", 0.3322, 0.2523, 0.9162], ["O", 0.0342, 0.5049, 0.663], ["O", 0.1808, 0.4066, 0.7486], ["O", 0.3495, 0.6559, 0.7724], ["Lu", 0.8687, 0.0313, 0.934], ["O", 0.1863, 0.271, 0.8676], ["Lu", 0.5393, 0.7019, 0.6854], ["O", 0.0038, 0.5056, 0.9595], ["Si", 0.2626, 0.9022, 0.8118], ["O", 0.2592, 0.9263, 0.8469], ["O", 0.4976, 0.6824, 0.8717], ["O", 0.6307, 0.9159, 0.7062], ["O", 0.5321, 0.1882, 0.9164], ["O", 0.8734, 0.5629, 0.7036], ["Lu", 0.8428, 0.0161, 0.6878], ["O", 0.4931, 0.4776, 0.9555], ["Lu", 0.3508, 0.339, 0.7398], ["O", 0.5776, 0.1034, 0.7328], ["Lu", 0.6479, 0.4836, 0.6862], ["O", 0.2112, 0.3255, 0.9595], ["O", 0.8514, 0.1822, 0.6627], ["Lu", 0.506, 0.4022, 0.818], ["O", 0.77, 0.6489, 0.9609], ["Si", 0.0966, 0.5903, 0.8253], ["O", 0.0375, 0.0769, 0.8325], ["O", 0.411, 0.5529, 0.7231], ["Lu", 0.9366, 0.7771, 0.6869], ["Lu", 0.633, 0.0181, 0.8038], ["O", 0.6921, 0.0632, 0.9161], ["O", 0.5132, 0.013, 0.9608], ["Lu", 0.758, 0.2768, 0.9299], ["Si", 0.0237, 0.1758, 0.8592], ["O", 0.5514, 0.5939, 0.7783], ["O", 0.4524, 0.2997, 0.7764], ["O", 0.2878, 0.6373, 0.9604], ["O", 0.1597, 0.7869, 0.9604], ["Si", 0.972, 0.0522, 0.798], ["O", 0.649, 0.1191, 0.8438], ["O", 0.36, 0.6715, 0.66], ["O", 0.5112, 0.3141, 0.7171], ["O", 0.9073, 0.8976, 0.7841], ["Si", 0.6706, 0.0251, 0.7333], ["Si", 0.291, 0.565, 0.7405], ["O", 0.9854, 0.9896, 0.9607], ["O", 0.6926, 0.6698, 0.7106], ["O", 0.2663, 0.9604, 0.7248], ["O", 0.8356, 0.1512, 0.7266], ["Si", 0.3319, 0.3771, 0.9357], ["Lu", 0.0975, 0.9892, 0.7481], ["O", 0.718, 0.8475, 0.659], ["O", 0.8025, 0.6397, 0.6566], ["O", 0.951, 0.265, 0.8587]]}, "structure_after_r2scan": {"lattice_angstrom": [[9.567, 5.524, 0.0], [-9.567, 5.524, 0.0], [0.0, 0.0, 45.164]], "sites_fractional": [["Ga", 0.0049, 0.4975, 0.6208], ["Ga", 0.1677, 0.8338, 0.6218], ["Ga", 0.0063, 0.0035, 0.6196], ["Ga", 0.1697, 0.3322, 0.6223], ["Ga", 0.3407, 0.6686, 0.6213], ["Ga", 0.3379, 0.166, 0.6194], ["Ga", 0.5022, 0.5034, 0.6214], ["Ga", 0.677, 0.835, 0.6206], ["Ga", 0.5017, 0.9981, 0.6236], ["Ga", 0.6726, 0.3316, 0.6226], ["Ga", 0.8295, 0.6597, 0.6165], ["Ga", 0.837, 0.1668, 0.6224], ["N", 0.1712, 0.6681, 0.6077], ["N", 0.3342, 0.9978, 0.607], ["N", 0.1718, 0.1678, 0.6062], ["N", 0.3332, 0.4984, 0.6073], ["N", 0.5076, 0.8353, 0.6077], ["N", 0.5061, 0.3353, 0.6082], ["N", 0.6655, 0.6662, 0.6048], ["N", 0.841, 0.0043, 0.6069], ["N", 0.6694, 0.1647, 0.608], ["N", 0.8376, 0.4942, 0.606], ["N", 0.001, 0.8338, 0.607], ["N", 0.004, 0.3306, 0.6072], ["Ga", 0.1673, 0.6669, 0.5642], ["Ga", 0.3337, 0.9993, 0.564], ["Ga", 0.1674, 0.1674, 0.5634], ["Ga", 0.333, 0.4996, 0.5641], ["Ga", 0.5011, 0.8342, 0.5644], ["Ga", 0.5017, 0.3343, 0.5643], ["Ga", 0.6654, 0.6667, 0.5628], ["Ga", 0.8341, 0.001, 0.5637], ["Ga", 0.6668, 0.1662, 0.5646], ["Ga", 0.8337, 0.4978, 0.5633], ["Ga", 0.0009, 0.8341, 0.5635], ["Ga", 0.0005, 0.3325, 0.5641], ["N", 0.0, 0.5, 0.5496], ["N", 0.1667, 0.8333, 0.5496], ["N", 0.0, 0.0, 0.5496], ["N", 0.1667, 0.3333, 0.5496], ["N", 0.3333, 0.6667, 0.5496], ["N", 0.3333, 0.1667, 0.5496], ["N", 0.5, 0.5, 0.5496], ["N", 0.6667, 0.8333, 0.5496], ["N", 0.5, 0.0, 0.5496], ["N", 0.6667, 0.3333, 0.5496], ["N", 0.8333, 0.6667, 0.5496], ["N", 0.8333, 0.1667, 0.5496], ["Ga", 0.0, 0.5, 0.5062], ["Ga", 0.1667, 0.8333, 0.5062], ["Ga", 0.0, 0.0, 0.5062], ["Ga", 0.1667, 0.3333, 0.5062], ["Ga", 0.3333, 0.6667, 0.5062], ["Ga", 0.3333, 0.1667, 0.5062], ["Ga", 0.5, 0.5, 0.5062], ["Ga", 0.6667, 0.8333, 0.5062], ["Ga", 0.5, 0.0, 0.5062], ["Ga", 0.6667, 0.3333, 0.5062], ["Ga", 0.8333, 0.6667, 0.5062], ["Ga", 0.8333, 0.1667, 0.5062], ["N", 0.1667, 0.6667, 0.4921], ["N", 0.3333, 1.0, 0.4921], ["N", 0.1667, 0.1667, 0.4921], ["N", 0.3333, 0.5, 0.4921], ["N", 0.5, 0.8333, 0.4921], ["N", 0.5, 0.3333, 0.4921], ["N", 0.6667, 0.6667, 0.4921], ["N", 0.8333, 1.0, 0.4921], ["N", 0.6667, 0.1667, 0.4921], ["N", 0.8333, 0.5, 0.4921], ["N", 0.0, 0.8333, 0.4921], ["N", 1.0, 0.3333, 0.4921], ["Ga", 0.1667, 0.6667, 0.4487], ["Ga", 0.3333, 1.0, 0.4487], ["Ga", 0.1667, 0.1667, 0.4487], ["Ga", 0.3333, 0.5, 0.4487], ["Ga", 0.5, 0.8333, 0.4487], ["Ga", 0.5, 0.3333, 0.4487], ["Ga", 0.6667, 0.6667, 0.4487], ["Ga", 0.8333, 1.0, 0.4487], ["Ga", 0.6667, 0.1667, 0.4487], ["Ga", 0.8333, 0.5, 0.4487], ["Ga", 0.0, 0.8333, 0.4487], ["Ga", 1.0, 0.3333, 0.4487], ["N", 0.0, 0.5, 0.4345], ["N", 0.1667, 0.8333, 0.4345], ["N", 0.0, 0.0, 0.4345], ["N", 0.1667, 0.3333, 0.4345], ["N", 0.3333, 0.6667, 0.4345], ["N", 0.3333, 0.1667, 0.4345], ["N", 0.5, 0.5, 0.4345], ["N", 0.6667, 0.8333, 0.4345], ["N", 0.5, 0.0, 0.4345], ["N", 0.6667, 0.3333, 0.4345], ["N", 0.8333, 0.6667, 0.4345], ["N", 0.8333, 0.1667, 0.4345], ["Ga", 0.0, 0.5, 0.3912], ["Ga", 0.1667, 0.8333, 0.3912], ["Ga", 0.0, 0.0, 0.3912], ["Ga", 0.1667, 0.3333, 0.3912], ["Ga", 0.3333, 0.6667, 0.3912], ["Ga", 0.3333, 0.1667, 0.3912], ["Ga", 0.5, 0.5, 0.3912], ["Ga", 0.6667, 0.8333, 0.3912], ["Ga", 0.5, 0.0, 0.3912], ["Ga", 0.6667, 0.3333, 0.3912], ["Ga", 0.8333, 0.6667, 0.3912], ["Ga", 0.8333, 0.1667, 0.3912], ["N", 0.1667, 0.6667, 0.377], ["N", 0.3333, 1.0, 0.377], ["N", 0.1667, 0.1667, 0.377], ["N", 0.3333, 0.5, 0.377], ["N", 0.5, 0.8333, 0.377], ["N", 0.5, 0.3333, 0.377], ["N", 0.6667, 0.6667, 0.377], ["N", 0.8333, 1.0, 0.377], ["N", 0.6667, 0.1667, 0.377], ["N", 0.8333, 0.5, 0.377], ["N", 0.0, 0.8333, 0.377], ["N", 1.0, 0.3333, 0.377], ["H", 0.3333, 1.0, 0.3545], ["H", 0.1667, 0.1667, 0.3545], ["H", 0.3333, 0.5, 0.3545], ["H", 0.5, 0.8333, 0.3545], ["H", 0.6667, 0.6667, 0.3545], ["H", 0.6667, 0.1667, 0.3545], ["H", 0.8333, 0.5, 0.3545], ["H", 0.0, 0.8333, 0.3545], ["H", 1.0, 0.3333, 0.3545], ["Ga", 0.9973, 0.4995, 0.0004], ["Ga", 0.1621, 0.8291, 0.9999], ["Ga", 0.999, 0.9997, 0.9995], ["Ga", 0.169, 0.3328, 0.9983], ["Ga", 0.3236, 0.6651, 0.0], ["Ga", 0.3292, 0.1609, 0.0011], ["Ga", 0.4957, 0.5002, 0.0022], ["Ga", 0.6616, 0.8393, 0.9988], ["Ga", 0.4954, 0.0013, 0.0005], ["Ga", 0.6653, 0.3395, 0.0016], ["Ga", 0.8301, 0.6707, 0.0], ["Ga", 0.8376, 0.172, 0.0001], ["N", 0.1609, 0.664, 0.016], ["N", 0.3287, 0.9953, 0.0151], ["N", 0.166, 0.167, 0.0142], ["N", 0.3315, 0.501, 0.0138], ["N", 0.4943, 0.8324, 0.0136], ["N", 0.4964, 0.3338, 0.0144], ["N", 0.6604, 0.671, 0.0138], ["N", 0.8289, 0.0003, 0.0138], ["N", 0.6666, 0.1715, 0.0134], ["N", 0.8322, 0.504, 0.0146], ["N", 0.9969, 0.8326, 0.0141], ["N", 0.0053, 0.3364, 0.014], ["Ga", 0.1659, 0.6665, 0.058], ["Ga", 0.3323, 0.9985, 0.0577], ["Ga", 0.1662, 0.1669, 0.0572], ["Ga", 0.3322, 0.5, 0.0573], ["Ga", 0.4992, 0.8328, 0.057], ["Ga", 0.4993, 0.333, 0.0579], ["Ga", 0.6662, 0.6681, 0.0574], ["Ga", 0.8327, 0.9997, 0.0571], ["Ga", 0.667, 0.1672, 0.0572], ["Ga", 0.8343, 0.5013, 0.0576], ["Ga", 0.0001, 0.8333, 0.0572], ["Ga", 0.0016, 0.3342, 0.0572], ["N", 0.0, 0.5, 0.0717], ["N", 0.1667, 0.8333, 0.0717], ["N", 0.0, 0.0, 0.0717], ["N", 0.1667, 0.3333, 0.0717], ["N", 0.3333, 0.6667, 0.0717], ["N", 0.3333, 0.1667, 0.0717], ["N", 0.5, 0.5, 0.0717], ["N", 0.6667, 0.8333, 0.0717], ["N", 0.5, 0.0, 0.0717], ["N", 0.6667, 0.3333, 0.0717], ["N", 0.8333, 0.6667, 0.0717], ["N", 0.8333, 0.1667, 0.0717], ["Ga", 0.0, 0.5, 0.115], ["Ga", 0.1667, 0.8333, 0.115], ["Ga", 0.0, 0.0, 0.115], ["Ga", 0.1667, 0.3333, 0.115], ["Ga", 0.3333, 0.6667, 0.115], ["Ga", 0.3333, 0.1667, 0.115], ["Ga", 0.5, 0.5, 0.115], ["Ga", 0.6667, 0.8333, 0.115], ["Ga", 0.5, 0.0, 0.115], ["Ga", 0.6667, 0.3333, 0.115], ["Ga", 0.8333, 0.6667, 0.115], ["Ga", 0.8333, 0.1667, 0.115], ["N", 0.1667, 0.6667, 0.1292], ["N", 0.3333, 1.0, 0.1292], ["N", 0.1667, 0.1667, 0.1292], ["N", 0.3333, 0.5, 0.1292], ["N", 0.5, 0.8333, 0.1292], ["N", 0.5, 0.3333, 0.1292], ["N", 0.6667, 0.6667, 0.1292], ["N", 0.8333, 1.0, 0.1292], ["N", 0.6667, 0.1667, 0.1292], ["N", 0.8333, 0.5, 0.1292], ["N", 0.0, 0.8333, 0.1292], ["N", 1.0, 0.3333, 0.1292], ["Ga", 0.1667, 0.6667, 0.1725], ["Ga", 0.3333, 1.0, 0.1725], ["Ga", 0.1667, 0.1667, 0.1725], ["Ga", 0.3333, 0.5, 0.1725], ["Ga", 0.5, 0.8333, 0.1725], ["Ga", 0.5, 0.3333, 0.1725], ["Ga", 0.6667, 0.6667, 0.1725], ["Ga", 0.8333, 1.0, 0.1725], ["Ga", 0.6667, 0.1667, 0.1725], ["Ga", 0.8333, 0.5, 0.1725], ["Ga", 0.0, 0.8333, 0.1725], ["Ga", 1.0, 0.3333, 0.1725], ["N", 0.0, 0.5, 0.1867], ["N", 0.1667, 0.8333, 0.1867], ["N", 0.0, 0.0, 0.1867], ["N", 0.1667, 0.3333, 0.1867], ["N", 0.3333, 0.6667, 0.1867], ["N", 0.3333, 0.1667, 0.1867], ["N", 0.5, 0.5, 0.1867], ["N", 0.6667, 0.8333, 0.1867], ["N", 0.5, 0.0, 0.1867], ["N", 0.6667, 0.3333, 0.1867], ["N", 0.8333, 0.6667, 0.1867], ["N", 0.8333, 0.1667, 0.1867], ["Ga", 0.0, 0.5, 0.23], ["Ga", 0.1667, 0.8333, 0.23], ["Ga", 0.0, 0.0, 0.23], ["Ga", 0.1667, 0.3333, 0.23], ["Ga", 0.3333, 0.6667, 0.23], ["Ga", 0.3333, 0.1667, 0.23], ["Ga", 0.5, 0.5, 0.23], ["Ga", 0.6667, 0.8333, 0.23], ["Ga", 0.5, 0.0, 0.23], ["Ga", 0.6667, 0.3333, 0.23], ["Ga", 0.8333, 0.6667, 0.23], ["Ga", 0.8333, 0.1667, 0.23], ["N", 0.1667, 0.6667, 0.2442], ["N", 0.3333, 1.0, 0.2442], ["N", 0.1667, 0.1667, 0.2442], ["N", 0.3333, 0.5, 0.2442], ["N", 0.5, 0.8333, 0.2442], ["N", 0.5, 0.3333, 0.2442], ["N", 0.6667, 0.6667, 0.2442], ["N", 0.8333, 1.0, 0.2442], ["N", 0.6667, 0.1667, 0.2442], ["N", 0.8333, 0.5, 0.2442], ["N", 0.0, 0.8333, 0.2442], ["N", 1.0, 0.3333, 0.2442], ["H", 0.3333, 1.0, 0.2668], ["H", 0.1667, 0.1667, 0.2668], ["H", 0.3333, 0.5, 0.2668], ["H", 0.5, 0.8333, 0.2668], ["H", 0.6667, 0.6667, 0.2668], ["H", 0.6667, 0.1667, 0.2668], ["H", 0.8333, 0.5, 0.2668], ["H", 0.0, 0.8333, 0.2668], ["H", 1.0, 0.3333, 0.2668], ["O", 0.1168, 0.1524, 0.7718], ["O", 0.9544, 0.8001, 0.8747], ["Lu", 0.1754, 0.6645, 0.6829], ["O", 0.3598, 0.5011, 0.9112], ["Si", 0.1434, 0.647, 0.9479], ["O", 0.2006, 0.1654, 0.711], ["O", 0.9704, 0.5647, 0.8425], ["Lu", 0.816, 0.5704, 0.8702], ["O", 0.9542, 0.4356, 0.7362], ["O", 0.3972, 0.516, 0.8194], ["Si", 0.3859, 0.1436, 0.9286], ["O", 0.2746, 0.6776, 0.7255], ["O", 0.4188, 0.2388, 0.8512], ["O", 0.2335, 0.9664, 0.7867], ["Si", 0.6415, 0.7435, 0.8453], ["O", 0.2308, 0.6341, 0.8522], ["O", 0.5744, 0.9833, 0.7589], ["O", 0.8018, 0.5408, 0.7555], ["O", 0.8637, 0.1963, 0.9603], ["Lu", 0.6459, 0.3162, 0.7562], ["Lu", 0.7803, 0.7273, 0.753], ["O", 0.0601, 0.4491, 0.8069], ["O", 0.6805, 0.3871, 0.96], ["Si", 0.5727, 0.952, 0.9365], ["Lu", 0.9802, 0.2936, 0.7674], ["O", 0.4237, 0.9257, 0.8065], ["Lu", 0.3133, 0.5065, 0.8641], ["O", 0.6616, 0.5416, 0.9105], ["O", 0.508, 0.5256, 0.6616], ["Lu", 0.4504, 0.1209, 0.6929], ["O", 0.7944, 0.3779, 0.8898], ["O", 0.4636, 0.8341, 0.9134], ["O", 0.5812, 0.7846, 0.8153], ["O", 0.6911, 0.3957, 0.8389], ["Lu", 0.3303, 0.8546, 0.7587], ["O", 0.7786, 0.8483, 0.9074], ["O", 0.1423, 0.6523, 0.9122], ["Lu", 0.8526, 0.3344, 0.6886], ["O", 0.4804, 0.0018, 0.6627], ["O", 0.0357, 0.0217, 0.6636], ["Si", 0.1844, 0.1683, 0.6752], ["O", 0.318, 0.1613, 0.6612], ["O", 0.6744, 0.6187, 0.8414], ["O", 0.7644, 0.2564, 0.7858], ["Lu", 0.2848, 0.8126, 0.8878], ["O", 0.0697, 0.7363, 0.7457], ["Lu", 0.8464, 0.3347, 0.8309], ["O", 0.2997, 0.0115, 0.9054], ["O", 0.9371, 0.9007, 0.7204], ["Si", 0.8798, 0.8882, 0.8791], ["O", 0.1733, 0.2984, 0.6627], ["Si", 0.9469, 0.5802, 0.7373], ["Si", 0.4833, 0.6411, 0.7955], ["Lu", 0.59, 0.2256, 0.871], ["O", 0.8771, 0.0968, 0.7953], ["O", 0.7843, 0.8896, 0.8514], ["O", 0.1357, 0.8118, 0.6627], ["Si", 0.6638, 0.5132, 0.9453], ["O", 0.6447, 0.8671, 0.9551], ["O", 0.9959, 0.0597, 0.885], ["Lu", 0.2319, 0.095, 0.8691], ["O", 0.3513, 0.1383, 0.9625], ["O", 0.1739, 0.729, 0.8046], ["O", 0.6804, 0.3283, 0.6644], ["Lu", 0.5653, 0.6961, 0.9178], ["O", 0.3347, 0.2556, 0.916], ["O", 0.0209, 0.4828, 0.6615], ["O", 0.1971, 0.4154, 0.7521], ["O", 0.3832, 0.6679, 0.773], ["Lu", 0.8819, 0.0464, 0.933], ["O", 0.1983, 0.2841, 0.8647], ["Lu", 0.533, 0.7062, 0.6876], ["O", 0.9974, 0.5056, 0.9591], ["Si", 0.2691, 0.8971, 0.8143], ["O", 0.2484, 0.9235, 0.8486], ["O", 0.523, 0.6941, 0.8709], ["O", 0.6364, 0.919, 0.7092], ["O", 0.5457, 0.2073, 0.9183], ["O", 0.9155, 0.5881, 0.702], ["Lu", 0.848, 0.0083, 0.6906], ["O", 0.4957, 0.4783, 0.9558], ["Lu", 0.3463, 0.327, 0.7427], ["O", 0.6481, 0.1784, 0.7186], ["Lu", 0.647, 0.4914, 0.686], ["O", 0.2136, 0.3333, 0.9584], ["O", 0.849, 0.17, 0.6638], ["Lu", 0.5225, 0.4035, 0.8199], ["O", 0.7713, 0.6559, 0.9612], ["Si", 0.1108, 0.5926, 0.826], ["O", 0.0547, 0.0815, 0.8302], ["O", 0.4188, 0.5433, 0.7238], ["Lu", 0.9448, 0.7844, 0.6825], ["Lu", 0.6495, 0.0255, 0.8049], ["O", 0.6972, 0.073, 0.9169], ["O", 0.5069, 0.0086, 0.9602], ["Lu", 0.7718, 0.2912, 0.9319], ["Si", 0.0371, 0.1781, 0.8566], ["O", 0.5888, 0.6092, 0.7778], ["O", 0.475, 0.3088, 0.7778], ["O", 0.2809, 0.641, 0.9605], ["O", 0.1485, 0.7873, 0.9608], ["Si", 0.9941, 0.0487, 0.7952], ["O", 0.662, 0.1292, 0.8433], ["O", 0.3489, 0.6767, 0.6622], ["O", 0.5167, 0.3278, 0.7181], ["O", 0.9353, 0.8921, 0.7828], ["Si", 0.6733, 0.0511, 0.7304], ["Si", 0.3109, 0.571, 0.7425], ["O", 0.9895, 0.9973, 0.9604], ["O", 0.6994, 0.6756, 0.7098], ["O", 0.317, 0.9876, 0.7271], ["O", 0.8468, 0.137, 0.7305], ["Si", 0.3378, 0.3838, 0.9354], ["Lu", 0.1237, 0.976, 0.7469], ["O", 0.718, 0.8452, 0.6605], ["O", 0.8041, 0.6333, 0.6555], ["O", 0.9452, 0.2466, 0.8561]]}, "definitions": "The barrier for holes is the channel's valence edge less the insulator's, and that for electrons is the insulator's conduction edge less the channel's. By our own rule, the glass's valence edge passes over one filled level for every 20 anions, which in oxides usually puts it 0.2 to 0.7 eV under the highest, and with nitrogen can put it further. Its conduction edge passes over up to as many empty levels that are spread over fewer than ten atoms.", "run_times": ["r²SCAN and HSE06 on the channel's crystal (4 atoms): 11 s on 16 vCPUs (Intel Xeon).", "melt, quench and vibrations of the glass with PET-MAD, 6 runs (108 atoms): 1,813 to 1,977 s each on 4 vCPUs (AMD EPYC, Intel Xeon).", "r²SCAN relaxation of the glass in the DFT code, 6 runs (108 atoms): 291 to 791 s each on 16 vCPUs (AMD EPYC).", "levels of the glass in the DFT code, once with HSE06 and twice with dielectric-dependent PBE0, 6 runs (108 atoms): 370 to 721 s each on 16 vCPUs (AMD EPYC, Intel Xeon).", "melt and quench of the insulator on the channel with PET-MAD, 10 runs (285 atoms): 726 to 1,690 s each on 16 vCPUs (AMD EPYC, Intel Xeon).", "r²SCAN relaxation of the stack in the DFT code, 10 runs (375 atoms): 449 to 918 s each on 16 vCPUs (AMD EPYC, Intel Xeon)."]}